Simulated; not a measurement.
{"formula": "TaAl3", "space_group": "I4/mmm", "property": "electric field gradients and quadrupole couplings", "method": {"name": "r²SCAN", "program": "dft", "known_error": "In our tests on 74 crystals, 83 quadrupole couplings of various elements lay typically 10% from the measured ones, and within 25% four times in five, though small ones can be far off."}, "notes": ["The gradients are for atoms at rest. Vzz is the tensor's principal value of largest size. A coupling is the size of eQVzz/h, for the isotope's tabulated quadrupole moment Q (Stone, IAEA, INDC(NDS)-0833, 2021). A site's number counts its element's sites in the structure's order.", "Spin–orbit coupling is left out, which can move the gradients at and beside Ta. In our tests it moved some heavy elements' by next to nothing, and Bi's in Bi₂Se₃ by over half."], "caution": "Some of these results are doubtful; see the notes after them.", "structure": {"cell": {"a": 3.836, "c": 8.504}, "sites": [["Ta", "2a", 0, 0, 0], ["Al", "2b", 0, 0, 0.5], ["Al", "4d", 0, 0.5, 0.25]], "relaxed_in": "r²SCAN", "starting_structure": "a measured one from the Crystallography Open Database"}, "values": {"sites": {"Ta": {"Vzz_1e21_V_per_m2": -22.9, "asymmetry": 0.0, "isotope": "181Ta", "quadrupole_coupling_size_MHz": 1759, "highest_NQR_line_MHz": 377}, "Al1": {"Vzz_1e21_V_per_m2": 4.23, "asymmetry": 0.0, "Vzz_axis": "along c", "isotope": "27Al", "quadrupole_coupling_size_MHz": 15.0, "highest_NQR_line_MHz": 4.5}, "Al2": {"Vzz_1e21_V_per_m2": -0.99, "asymmetry": 0.0, "Vzz_axis": "along c", "isotope": "27Al", "quadrupole_coupling_size_MHz": 3.5, "highest_NQR_line_MHz": 1.05}}}, "ground_state": {"method": "r²SCAN", "program": "dft", "energy_above_hull_meV_per_atom": 0, "magnetic_order": "none"}, "notes_on_the_results": {"notes": ["By Löwdin's projections, Al1's p orbital along the axis of Vzz holds 0.53 electrons, and the two across it 0.76 each on average; Al2's p orbital along the axis of Vzz holds 0.80 electrons, and the two across it 0.72 each on average. These counts move charge from anions to cations, so they compare only between sites with like neighbours, and to about 0.03 electron. They can explain a change of tens of percent in a gradient, but no smaller one.", "At Ta, a coarser mesh of k-points may change the gradient by up to a quarter, or by 0.04 × 10²¹ V/m² where it is small."]}, "run_times": {"this_property": ["r²SCAN single point with electric field gradients (4 atoms, 16,200 k-points): 6 s on 16 vCPUs (AMD EPYC).", "r²SCAN single point with electric field gradients (4 atoms, 6,615 k-points): 13 s on 4 vCPUs (AMD EPYC).", "r²SCAN single point (4 atoms, 3,456 k-points): 5 s on 4 vCPUs (AMD EPYC).", "Together these used 2.8 vCPU-minutes."]}}